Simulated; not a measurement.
{"formula": "SrRhGa6", "space_group": "P4/mmm", "property": "plasma frequency and Fermi velocity", "method": {"name": "r²SCAN", "program": "The DFT code and BoltzTraP2 26.3.1", "known_error": "In our tests on 28 metals, its plasma frequencies missed the measured ones by 13% in the median and were mostly too high, most of all in the magnets Fe and FeSn, at 1.7 and 2.6 times the measured."}, "notes": ["BoltzTraP2 interpolated the bands from 324 irreducible k-points. The sums over the Fermi surface are at 300 K, without spin–orbit coupling. The plasma frequency is Drude's, unscreened. All electrons are taken to have one mean free path λ, which isn't calculated. Correlations that make electrons heavier are left out."], "values": {"plasma_frequency_eV": 5.36, "rms_fermi_velocity_1e5_m_per_s": 8.07, "resistivity_times_mean_free_path_1e-16_ohm_m2": 14.7, "lowest_plasma_frequency_eV": 3.97, "highest_plasma_frequency_eV": 5.93, "resistivity_times_mean_free_path_along_best_axis_1e-16_ohm_m2": 12.0, "resistivity_times_mean_free_path_along_worst_axis_1e-16_ohm_m2": 26.5}, "structure": {"cell": {"a": 4.316, "c": 8.2}, "sites": [["Sr", "1a", 0, 0, 0], ["Rh", "1b", 0, 0, 0.5], ["Ga", "2h", 0.5, 0.5, 0.1511], ["Ga", "4i", 0, 0.5, 0.335]], "relaxed_in": "r²SCAN", "starting_structure": "a calculated one from the Alexandria database"}, "ground_state": {"method": "r²SCAN", "program": "dft", "energy_above_hull_meV_per_atom": 18, "magnetic_order": "none"}, "notes_on_the_results": {"notes": ["The plasma frequency is 5.93 eV in the ab plane and 3.97 along c, with a root mean square of 5.36. On their own k-mesh, these sums have 0.32 states per eV and atom at the Fermi level.", "The resistivity times λ is 12.0 × 10⁻¹⁶ Ω m² in the ab plane and 26.5 along c, with a harmonic mean of 14.7."]}, "run_times": {"this_property": ["r²SCAN single point with band energies, 2 runs (8 atoms, 294 k-points): 19 s (bands at 60 k-points) and 21 s (bands at 140 k-points) on 4 vCPUs (AMD EPYC).", "r²SCAN single point with band energies, 3 runs (8 atoms, 294 k-points): from 13 s to 16 s (both of those: bands at 320 k-points) on 16 vCPUs (AMD EPYC), summing to 42 s.", "BoltzTraP2, band interpolation and Boltzmann transport, 3 runs (8 atoms, 4 bands): from 8 s (60 irreducible k-points) to 9 s (324 irreducible k-points) on 4 vCPUs (AMD EPYC), summing to 25 s.", "Together these used 16 vCPU-minutes."]}}